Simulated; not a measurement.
{"formula": "VFe6Sn", "space_group": "P4/mmm", "property": "optical response and colour of a metal", "method": {"name": "r²SCAN", "program": "dft", "known_error": "In our tests on 21 metals, its reflectance near 633 nm missed the measured one by 4 percentage points in the median, but by 19 to 28 in copper, TiN and AuAl₂, and in an earlier test by 38 in VN."}, "notes": ["The spectrum is that of independent particles, without local fields or spin–orbit coupling. The free electrons' damping isn't calculated, but taken as 0.1 eV. The transitions between bands are smeared by 0.1 eV, and their lifetimes, which would smooth peaks and dips, are left out.", "A reflectance is a flat surface's at normal incidence, and the colour is that of its mirror reflection in daylight. They and ε are means over polarisations. The film is free-standing and has that mean ε, and the sunlight is AM1.5G. The sphere is far smaller than the wavelength, and a value for a range is a mean over photon energy.", "These are the figures of the magnetic order that is given, and can change much with that order. The plasma energy and colour can be far off if the moments are false.", "The lowest plasmon is taken as the first energy at which ε₁ rises through zero with an ε₂ under 2, or under 5 if that zero is sharp. The strongest peak of energy loss can lie far higher. Over 8 eV ε₁ often grazes zero, so the plasmon can be many eV wide, and another zero could have counted. Its energy hasn't been tested against measurement.", "The remaining notes are on the crystal's structure and ground state.", "r²SCAN puts the magnetic metals Cr, Fe and Co too low in energy beside many of their compounds, so one that has been made can seem unstable, most of all where that element is among its competing phases. r²SCAN puts grey tin, the reference for Sn, about 0.1 eV per atom too far below white tin, the metal (against the real difference in Mehl et al., arXiv:2010.07168). So a metal's formation energy can be about 0.1 eV too high for each Sn atom, as our fit to measured intermetallics also finds, with a wide scatter. That changes its energy above the hull only where elemental Sn is a competing phase.", "r²SCAN can give a metal moments that are too large, or that the real one lacks, and can choose the wrong order."], "values": {"unscreened_plasma_energy_of_free_electrons_eV": 4.3, "least_unscreened_plasma_energy_over_polarisations_eV": 3.4, "polarisation_of_plasmon_and_onset": "across c", "lowest_plasmon_eV": 15.47, "interband_onset_eV": null, "reflectance_percent": {"450 nm": 57, "550 nm": 55, "633 nm": 54, "650 nm": 54}, "permittivity_at_633_nm": {"ε1": 1.8, "ε2": 22}, "interband_ε2": {"0.5 eV": 54, "0.75 eV": 50, "1 eV": 45, "1.25 eV": 31, "1.5 eV": 27, "2 eV": 22, "3 eV": 17, "5 eV": 7.1}, "colour_CIELAB": {"L*": 79, "a*": 0, "b*": -2, "C*": 2}, "sunlight_absorbed_by_an_opaque_piece_percent": 40, "daylight_through_a_10_nm_film_percent": 19, "width_of_hyperbolic_range_eV": 0.0, "absorption_of_a_small_sphere_in_water_um2_per_um3": {"400 to 700 nm": 12, "700 to 1350 nm": 4.8}, "mean_interband_ε2_from_800_to_2500_nm": 41}, "structure": {"cell": {"a": 4.189, "c": 5.904}, "sites": [["V", "1a", 0, 0, 0], ["Fe", "1b", 0, 0, 0.5], ["Fe", "1c", 0.5, 0.5, 0], ["Fe", "4i", 0, 0.5, 0.2329], ["Sn", "1d", 0.5, 0.5, 0.5]], "relaxed_in": "r²SCAN", "starting_structure": "a calculated one from the Open Quantum Materials Database"}, "ground_state": {"method": "r²SCAN", "program": "dft", "energy_above_hull_meV_per_atom": 86, "magnetic_order": "ferrimagnetic"}, "notes_on_the_results": {"notes": ["The free electrons' plasma energy is 4.30 eV (4.7 across c and 3.4 along c). The plasmon is given for light polarised across c, where the crystal conducts best. That polarisation's ε₁ first rises through zero at 1.78 eV, but with an ε₂ of 20 that is too damped to count as a plasmon. The lowest zero that is sharp, or has little loss, is the plasmon at 15.47 eV.", "Up to 8 eV, the mean ε₂ of the transitions between bands has a local peak of 6.2 at 7.1 eV. For light polarised across c, the ε₂ of the transitions between bands is already over 1 at 0.3 eV, the lowest energy that is looked at, so no onset is given. A clear window, in which it stays under 1 just above the plasmon, is looked for only where the plasmon lies under 5 eV.", "At 633 nm, by axis, ε is 2.9 + 21i across c and −0.26 + 25i along c. Depending on the polarisation, it reflects 52% across c and 57% along c, a contrast of 5 points.", "The absorption of a small sphere of it in water has no strong, clear peak between 0.5 and 5 eV, but rises to 75 μm² per μm³ by 5 eV. The sphere's plasmon needs ε₁ near −3.5 and a small ε₂.", "From 1.79 eV to 2.46 eV, ε₁ is negative for one polarisation and positive for another, and that is the widest of several such stretches. But to count as hyperbolic it has to be larger in size than ε₂ in both, and no such range is 0.05 eV wide. Within that stretch it comes nearest at 2.37 eV, where ε is 1.9 + 24i across c and −1.7 + 22i along c."]}, "run_times": {"this_property": ["r²SCAN single point with independent-particle optics (8 atoms, 864 k-points, 140 bands, k·p interpolation between the k-points, spin-polarised): 5.0 min on 4 vCPUs (AMD EPYC)."]}}